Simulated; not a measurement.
{"formula": "Ca4ZrN4", "space_group": "P-1", "property": "spin–orbit splittings at the band edges", "method": {"name": "r²SCAN with spin–orbit coupling", "program": "dft", "known_error": "In our tests on 11 semiconductors with no atom heavier than tellurium, r²SCAN's split-off energies were typically 5% under the measured ones (in Carrier and Wei, arXiv:cond-mat/0403409), while its gaps are usually too narrow, and its spin splittings have had only one test against measurement (Sakano et al., arXiv:1205.3005)."}, "notes": ["The bands, and so the gap, were made self-consistent with spin–orbit coupling, with no atom moved.", "The crystal has an inversion, which with time reversal keeps every level twofold, so no band's spins are split.", "Coordinates of k are in the reciprocal axes of the conventional cell.", "The remaining notes are on the crystal's structure and ground state.", "The gap in r²SCAN is typically 20 to 30% too narrow, by our tests."], "structure": {"cell": {"a": 6.119, "b": 6.119, "c": 9.286, "alpha": 84.52, "beta": 70.74, "gamma": 68.5}, "sites": [["Ca", "2i", 0.0379, 0.248, 0.4049], ["Ca", "2i", 0.2624, 0.2439, 0.9936], ["Ca", "2i", 0.3137, 0.7291, 0.8049], ["Ca", "2i", 0.4498, 0.263, 0.5743], ["Zr", "2i", 0.1074, 0.7202, 0.2348], ["N", "2i", 0.0761, 0.4883, 0.8019], ["N", "2i", 0.1853, 0.0139, 0.6154], ["N", "2i", 0.303, 0.5138, 0.3792], ["N", "2i", 0.3106, 0.8439, 0.0432]], "relaxed_in": "r²SCAN", "starting_structure": "a calculated one from the Materials Project"}, "values": {"r²SCAN_gap_without_the_coupling_eV": 1.63, "r²SCAN_gap_with_the_coupling_eV": 1.63, "valence_top_at": "zone-boundary point k = (0.5, 0.5, 0.5)", "conduction_bottom_at": "Γ", "valence_spin_splitting_meV": 0, "valence_spin_splitting_coefficient_α_eV_Å": 0, "conduction_spin_splitting_meV": 0, "conduction_spin_splitting_coefficient_α_eV_Å": 0}, "ground_state": {"method": "r²SCAN", "program": "dft", "energy_above_hull_meV_per_atom": 0, "magnetic_order": "none"}, "notes_on_the_results": {"notes": ["Without the coupling, neither edge is a threefold level that lies clear of the other bands, so no split-off energy is given."]}, "run_times": {"this_property": ["r²SCAN+SOC single point with band energies (18 atoms, 32 k-points, with a search for the band edges over many further k-points): 30 s on 16 vCPUs (AMD EPYC)."]}}